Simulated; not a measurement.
{"formula": "Na4CaP6O18", "space_group": "C2/c", "property": "refractive index and optical absorption", "method": {"name": "r²SCAN by independent particles, moved to HSE06's gap, without excitons, local fields, phonons or spin–orbit coupling", "program": "dft", "known_error": "In our tests on 54 crystals with direct gaps over 1.2 eV, it missed the refractive index measured below the gap by 3% on average, while Abbe numbers were about a quarter too high, and absorption near the edge was often only half the measured."}, "notes": ["The onsets share the error of HSE06's gap. In our tests on 19 crystals other than halides to which it gave over 6 eV, HSE06 missed the measured gap, mostly an edge of absorption, by 0.65 eV on average, and was usually too narrow.", "The remaining notes are on the crystal's structure and ground state.", "The gap in r²SCAN is typically 20 to 30% too narrow, by our tests."], "values": {"refractive_index_at_long_wavelengths": 1.55, "electronic_permittivity": 2.41, "refractive_index_at_589_nm": 1.56, "refractive_index_at_589_nm_by_polarisation": {"at 46° from a": 1.55, "along b": 1.55, "at 40° from c": 1.58}, "birefringence_at_long_wavelengths": 0.026, "birefringence_at_589_nm": 0.027, "abbe_number": 82, "onset_of_direct_absorption_at_1_per_μm_eV": 8.1, "onset_above_band_gap_eV": 0.74, "onset_of_direct_absorption_at_10_per_μm_eV": 9.15, "direct_absorption_at_589_nm_per_μm": 0, "efficiency_of_an_ideal_solar_cell_0.5_μm_thick_by_direct_absorption_percent": 0.0}, "measured": ["Measured on Na4Ca(PO3)6 (phase not stated): refractive index 1.581 (at 589 nm, greatest principal value).", "Measured on Na4Ca(PO3)6 (phase not stated): refractive index 1.518 (at 589 nm, least principal value).", "Measured on Na4Ca(PO3)6 (phase not stated): refractive index 1.564 (at 589 nm, middle principal value)."], "structure": {"cell": {"a": 13.076, "b": 8.104, "c": 13.951, "beta": 95.87}, "sites": [["Na", "8f", 0.1642, 0.1219, 0.4681], ["Na", "8f", 0.1668, 0.3721, 0.9156], ["Ca", "4e", 0, 0.8774, 0.25], ["P", "8f", 0.0852, 0.1918, 0.1122], ["P", "8f", 0.0922, 0.4533, 0.6168], ["P", "8f", 0.2292, 0.3576, 0.253], ["O", "8f", 0.0009, 0.073, 0.1255], ["O", "8f", 0.0128, 0.3281, 0.6336], ["O", "8f", 0.0331, 0.3719, 0.1015], ["O", "8f", 0.1536, 0.1628, 0.0352], ["O", "8f", 0.153, 0.2088, 0.2153], ["O", "8f", 0.1599, 0.4287, 0.5389], ["O", "8f", 0.1591, 0.4846, 0.7187], ["O", "8f", 0.1776, 0.1466, 0.8007], ["O", "8f", 0.2398, 0.3583, 0.3596]], "relaxed_in": "r²SCAN", "starting_structure": "a measured one from the Crystallography Open Database"}, "ground_state": {"method": "r²SCAN", "program": "dft", "energy_above_hull_meV_per_atom": 6, "magnetic_order": "none"}, "notes_on_the_results": {"notes": ["Every transition is moved up by 1.15 eV, which makes the least direct gap 7.36 eV, as in HSE06. That is also its band gap.", "The transition across r²SCAN's least direct gap, at Γ, is forbidden or nearly so: its Kane energy 2|p|²/m is under 0.01 eV. The first transition at that point whose mean Kane energy is 1 eV or more lies 1.15 eV higher.", "Direct absorption that is under 1 per μm, but can still matter in a thick piece, begins at the least direct gap of 7.36 eV.", "Some polarisation reaches 1 per μm at 7.84 eV, and at 8.16 eV all of them do, a spread of 0.32 eV. The first polarisation lies at 33° from a and the last along b, 90° apart.", "Up to 14 eV, the mean ε₂, smoothed by 0.1 eV, has a peak of 3.2 at 10.9 eV."]}, "run_times": {"this_property": ["HSE06 single point with band energies (58 atoms, 9 k-points, bands at 5 k-points): 45 s on 16 vCPUs (AMD EPYC).", "r²SCAN single point with independent-particle optics (58 atoms, 24 k-points, 12-point k-mesh for the optics, 367 bands, k·p interpolation between the k-points): 79 s on 16 vCPUs (AMD EPYC).", "r²SCAN single point with independent-particle optics (58 atoms, 24 k-points, 1 k-point for the optics, 123 empty bands): 29 s on 16 vCPUs (AMD EPYC).", "Together these used 41 vCPU-minutes."]}}